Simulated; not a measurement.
{"formula": "K3Ta3Si2O13", "space_group": "P-62m", "property": "relaxed structure and formation energy", "method": {"name": "r²SCAN", "program": "dft", "known_error": "On oxides and halides in our tests, it missed measured formation enthalpies by 0.07 eV per atom and volumes by 1% on average. Its competing phases and elements may have used any of our builds. Put on one zero, their energies agreed within 0.13 meV per atom in nine of ten, but about one magnetic run in fifty ended in another state."}, "notes": ["The values with spin–orbit coupling rest on a further run, with no atom moved. All the others leave it out.", "The hull is built from a list of measured and predicted phases of these elements, in the same method. Most of those were relaxed by a learned potential and then loosely by DFT, which in a few left the potential's cell as it was.", "In our tests the cohesive energies of 22 transition metals missed by 0.4 eV per atom on average, and a compound carries its elements' errors in proportion.", "A label such as K1 counts that element's sites, in the structure's order.", "The formation energy is relative to bcc K, bcc Ta, diamond Si and O₂ molecules.", "A real form can lie above another if it is made at high pressure or temperature. DFT can also misrank two forms, as r²SCAN puts rutile above anatase, and hcp Co above bcc.", "In a wide-gap oxide of Ti, V, Nb, Ta, Mo or W, the gap in r²SCAN is typically 0 to 15% below the measured edge of absorption, by our tests."], "structure": {"cell": {"a": 9.103, "c": 7.784}, "sites": [["K", "3f", 0.3953, 0, 0], ["K", "3g", 0.4015, 0, 0.5], ["Ta", "6i", 0.7629, 0, 0.2501], ["Si", "4h", "1/3", "2/3", 0.2109], ["O", "2c", "1/3", "2/3", 0], ["O", "3f", 0.7262, 0, 0], ["O", "3g", 0.7728, 0, 0.5], ["O", "6i", 0.1767, 0, 0.2314], ["O", "12l", 0.1808, 0.6948, 0.2733]], "relaxed_in": "r²SCAN", "before_relaxation": {"source": "a measured one from the Crystallography Open Database", "space_group": "P-62m", "cell": {"a": 9.066, "c": 7.873}, "sites": [["K", "3f", 0.39, 0, 0], ["K", "3g", 0.414, 0, 0.5], ["Ta", "6i", 0.761, 0, 0.249], ["Si", "4h", "1/3", "2/3", 0.208], ["O", "2c", "1/3", "2/3", 0], ["O", "3f", 0.738, 0, 0], ["O", "3g", 0.758, 0, 0.5], ["O", "6i", 0.189, 0, 0.26], ["O", "12l", 0.176, 0.676, 0.289]]}}, "values": {"formation_energy_eV_per_atom": -2.977, "energy_above_hull_meV_per_atom": 6, "cohesive_energy_eV_per_atom": 6.44, "band_gap_eV": 3.59, "gap_is_direct": true, "least_direct_gap_eV": 3.59, "density_g_per_cm3": 5.5, "volume_Å3_per_atom": 13.3, "magnetic_order": "none", "formation_energy_with_spin_orbit_eV_per_atom": -2.975, "band_gap_with_spin_orbit_eV": 3.55, "least_direct_gap_with_spin_orbit_eV": 3.55, "dimensions_of_bonding": 3, "is_polar": false, "nearest_neighbours_Å": {"Si–O": 1.61, "Ta–O": 1.95, "K–O": 2.68}, "neighbours": {"K1": "15 O at 2.68 to 3.26 Å", "K2": "12 O at 2.92 to 3.17 Å [1 more O at 3.38 Å]", "Ta": "6 O (3 at 1.95, 1 at 1.98 and 2 at 2.04 Å) [TaO₆ octahedron]", "Si": "4 O (3 at 1.61 and 1 at 1.64 Å) [SiO₄ tetrahedron]", "O1": "2 Si at 1.64 Å (180° apart) and 3 K at 2.80 Å", "O2": "2 Ta at 1.98 Å (161° apart) and 3 K (1 at 3.01 and 2 at 3.19 Å)", "O3": "2 Ta at 1.95 Å (175° apart) and 2 K at 3.17 Å", "O4": "2 Ta at 1.95 Å (147° apart) and 2 K at 2.68 and 2.92 Å", "O5": "1 Si at 1.61 Å, 1 Ta at 2.04 Å (Si–O–Ta 156°) and 4 K at 2.93 to 3.26 Å"}, "shortest_distances_of_other_pairs_Å": {"K–Si": 3.24, "Si–Si": 3.28, "Ta–Si": 3.57, "K–Ta": 3.69, "Ta–Ta": 3.74, "K–K": 3.89}, "lowest_mixture_of_other_formulas": [{"formula": "KTaSi2O7", "space_group": "P4/mbm", "share_of_atoms": 0.524, "formation_energy_eV_per_atom": -3.007, "structure_is_from": "the Materials Project"}, {"formula": "KTaO3", "space_group": "Pm-3m", "share_of_atoms": 0.476, "formation_energy_eV_per_atom": -2.928, "structure_is_from": "the Materials Project"}], "energy_above_that_mixture_meV_per_atom": -8}, "measured": ["Measured at an unlisted temperature: a = 9.066 Å and c = 7.873 Å (Choisnet et al., Materials Research Bulletin, 1976; COD 1001104). The relaxed volume is 0.3% smaller. In the measured cell, the relaxed fractional coordinates put every atom within 0.26 Å of its measured place.", "Measured on K3Ta3Si2O13 (phase not stated): band gap 4.1 eV (powder).", "Measured: volume 13.34 Å³/atom (diffraction)."], "notes_on_the_results": {"notes": ["DFT reaches this structure both by itself and after a learned potential has taken the relaxation's first steps. No distortion of lower symmetry was looked for, except any that an order of spins or orbitals brings, so the crystal may be unstable against one.", "Through its 6 O, Ta shares corners with 4 Ta (Ta–O–Ta 147 to 175°) and 2 Si. Through its 4 O, Si shares corners with 3 Ta and 1 Si (Si–O–Si 180°). That count leaves out K.", "The crystal lies 6 meV per atom above another structure of this formula, one built by analogy with a form of K₃U₃Si₂O₁₃, in space group P31c. That structure has a formation energy of −2.983 eV per atom and 13.4 Å³ per atom, and is listed with 42 atoms in its primitive cell. On its own mesh of k-points, that structure's gap is 3.6 eV in r²SCAN.", "The relaxed crystal is itself among the listed phases, one from the Materials Project, and the Materials Project or the COD lists a sample in its space group.", "No moments survive from a start with parallel spins.", "The band gap is direct, at Γ."]}, "run_times": {"relaxation_and_ground_state": ["The learned potential PET-MAD, first guess at the structure, which DFT may not use (42 atoms): 14 s on 4 vCPUs (AMD EPYC).", "r²SCAN single point, 3 runs (42 atoms): from 15 s (3×3×3 k-mesh, spin-polarised) to 17 s (80 k-points) on 16 vCPUs (AMD EPYC), summing to 47 s.", "r²SCAN single point (42 atoms, 3×3×3 k-mesh): 27 s on 4 vCPUs (AMD EPYC).", "r²SCAN relaxation, 2 runs (42 atoms, 3×3×3 k-mesh): 15 s (5 steps) and 16 s (6 steps) on 16 vCPUs (AMD EPYC).", "r²SCAN single point with band energies (42 atoms, 3×3×3 k-mesh, bands at 40 k-points): 27 s on 16 vCPUs (AMD EPYC).", "r²SCAN single point with band energies (42 atoms, 3×3×3 k-mesh, bands at 3 k-points): 29 s on 4 vCPUs (AMD EPYC).", "r²SCAN+SOC single point with band energies (42 atoms, 3×3×3 k-mesh, bands at 7 k-points): 36 s on 16 vCPUs (AMD EPYC).", "Together these used 42 vCPU-minutes."]}}